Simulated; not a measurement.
{"formula": "Y2Ni3PdGa4", "space_group": "P-4m2", "property": "optical response and colour of a metal", "method": {"name": "r²SCAN", "program": "dft", "known_error": "In our tests on 21 metals, its reflectance near 633 nm missed the measured one by 4 percentage points in the median, but by 19 to 28 in copper, TiN and AuAl₂, and in an earlier test by 38 in VN."}, "notes": ["The spectrum is that of independent particles, without local fields or spin–orbit coupling. The free electrons' damping isn't calculated, but taken as 0.1 eV. The transitions between bands are smeared by 0.1 eV, and their lifetimes, which would smooth peaks and dips, are left out.", "A reflectance is a flat surface's at normal incidence, and the colour is that of its mirror reflection in daylight. They and ε are means over polarisations. The film is free-standing and has that mean ε, and the sunlight is AM1.5G. The sphere is far smaller than the wavelength, and a value for a range is a mean over photon energy.", "The lowest plasmon is taken as the first energy at which ε₁ rises through zero with an ε₂ under 2, or under 5 if that zero is sharp. The strongest peak of energy loss can lie far higher. Over 8 eV ε₁ often grazes zero, so the plasmon can be many eV wide, and another zero could have counted. Its energy hasn't been tested against measurement."], "values": {"unscreened_plasma_energy_of_free_electrons_eV": 4.36, "least_unscreened_plasma_energy_over_polarisations_eV": 3.15, "polarisation_of_plasmon_and_onset": "across c", "lowest_plasmon_eV": 14.09, "interband_onset_eV": null, "reflectance_percent": {"450 nm": 52, "550 nm": 53, "633 nm": 57, "650 nm": 59}, "permittivity_at_633_nm": {"ε1": -5.4, "ε2": 14}, "interband_ε2": {"0.5 eV": 92, "0.75 eV": 62, "1 eV": 42, "1.25 eV": 24, "1.5 eV": 16, "2 eV": 13, "3 eV": 8.9, "5 eV": 6.8}, "plasmonic_quality_−ε1/ε2_at_633_nm": 0.4, "colour_CIELAB": {"L*": 78, "a*": 1, "b*": 2, "C*": 2}, "sunlight_absorbed_by_an_opaque_piece_percent": 36, "daylight_through_a_10_nm_film_percent": 31, "width_of_hyperbolic_range_eV": 0.0, "absorption_of_a_small_sphere_in_water_um2_per_um3": {"400 to 700 nm": 23, "700 to 1350 nm": 5.3}, "mean_interband_ε2_from_800_to_2500_nm": 44}, "structure": {"cell": {"a": 4.003, "c": 10.272}, "sites": [["Y", "2g", 0, 0.5, 0.2635], ["Ni", "1a", 0, 0, 0], ["Ni", "2g", 0, 0.5, 0.632], ["Pd", "1b", 0.5, 0.5, 0], ["Ga", "1c", 0.5, 0.5, 0.5], ["Ga", "1d", 0, 0, 0.5], ["Ga", "2g", 0, 0.5, 0.8596]], "relaxed_in": "r²SCAN", "starting_structure": "a calculated one from the Alexandria database"}, "ground_state": {"method": "r²SCAN", "program": "dft", "energy_above_hull_meV_per_atom": 19, "magnetic_order": "none"}, "notes_on_the_results": {"notes": ["The free electrons' plasma energy is 4.36 eV (4.8 across c and 3.2 along c). The plasmon is given for light polarised across c, where the crystal conducts best. That polarisation's ε₁ first rises through zero at 4.05 eV, but with an ε₂ of 7.2 that is too damped to count as a plasmon. The lowest zero that is sharp, or has little loss, is the plasmon at 14.09 eV.", "For light polarised across c, the ε₂ of the transitions between bands is already over 1 at 0.3 eV, the lowest energy that is looked at, so no onset is given. A clear window, in which it stays under 1 just above the plasmon, is looked for only where the plasmon lies under 5 eV.", "At 633 nm, depending on the polarisation, it reflects 55% across c and 60% along c, a contrast of 5 points.", "The absorption of a small sphere of it in water has no strong, clear peak between 0.5 and 5 eV, but rises to 66 μm² per μm³ by 5 eV. The sphere's plasmon needs ε₁ near −3.5 and a small ε₂.", "From 5.74 eV to 6.43 eV, ε₁ is negative for one polarisation and positive for another, and that is the widest of several such stretches. But to count as hyperbolic it has to be larger in size than ε₂ in both, and no such range is 0.05 eV wide. Within that stretch it comes nearest at 6.24 eV, where ε is 0.52 + 6.0i across c and −1.2 + 6.3i along c."]}, "run_times": {"this_property": ["r²SCAN single point with independent-particle optics (10 atoms, 384 k-points, 192-point k-mesh for the optics, 156 bands, k·p interpolation between the k-points): 2.0 min on 4 vCPUs (AMD EPYC)."]}}